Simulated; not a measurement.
{"formula": "ScZn17Al", "space_group": "R3m", "property": "optical response and colour of a metal", "method": {"name": "r²SCAN", "program": "dft", "known_error": "In our tests on 21 metals, its reflectance near 633 nm missed the measured one by 4 percentage points in the median, but by 19 to 28 in copper, TiN and AuAl₂, and in an earlier test by 38 in VN."}, "notes": ["The spectrum is that of independent particles, without local fields or spin–orbit coupling. The free electrons' damping isn't calculated, but taken as 0.1 eV. The transitions between bands are smeared by 0.1 eV, and their lifetimes, which would smooth peaks and dips, are left out.", "A reflectance is a flat surface's at normal incidence, and the colour is that of its mirror reflection in daylight. They and ε are means over polarisations. The film is free-standing and has that mean ε, and the sunlight is AM1.5G. The sphere is far smaller than the wavelength, and a value for a range is a mean over photon energy. The dip is the lowest clear local minimum from 390 to 750 nm, and its place is only rough.", "The lowest plasmon is taken as the first energy at which ε₁ rises through zero with an ε₂ under 2, or under 5 if that zero is sharp. The strongest peak of energy loss can lie far higher. Over 8 eV ε₁ often grazes zero, so the plasmon can be many eV wide, and another zero could have counted. Its energy hasn't been tested against measurement."], "values": {"unscreened_plasma_energy_of_free_electrons_eV": 4.61, "polarisation_of_plasmon_and_onset": "none, as they are those of the mean ε", "lowest_plasmon_eV": 12.48, "interband_onset_eV": null, "reflectance_percent": {"450 nm": 73, "550 nm": 71, "633 nm": 69, "650 nm": 69}, "permittivity_at_633_nm": {"ε1": -11, "ε2": 37}, "dip_in_reflectance": {"wavelength_nm": 700, "reflectance_percent": 68}, "interband_ε2": {"0.5 eV": 143, "0.75 eV": 104, "1 eV": 73, "1.25 eV": 44, "1.5 eV": 43, "2 eV": 37, "3 eV": 17, "5 eV": 3.5}, "plasmonic_quality_−ε1/ε2_at_633_nm": 0.3, "colour_CIELAB": {"L*": 87, "a*": -1, "b*": -2, "C*": 2}, "sunlight_absorbed_by_an_opaque_piece_percent": 27, "daylight_through_a_10_nm_film_percent": 10, "width_of_hyperbolic_range_eV": 0.0, "absorption_of_a_small_sphere_in_water_um2_per_um3": {"400 to 700 nm": 7.7, "700 to 1350 nm": 2.9}, "mean_interband_ε2_from_800_to_2500_nm": 77}, "structure": {"cell": {"a": 8.667, "c": 13.217}, "sites": [["Sc", "3a", 0, 0, 0.0001], ["Zn", "3a", 0, 0, 0.2364], ["Zn", "3a", 0, 0, 0.433], ["Zn", "9b", 0.1638, 0.8362, 0.1593], ["Zn", "9b", 0.1662, 0.8338, 0.8316], ["Zn", "9b", 0.1678, 0.8322, 0.5127], ["Zn", "18c", 0.0049, 0.3522, 0.0005], ["Al", "3a", 0, 0, 0.7523]], "relaxed_in": "r²SCAN", "starting_structure": "a calculated one from the Alexandria database"}, "ground_state": {"method": "r²SCAN", "program": "dft", "energy_above_hull_meV_per_atom": 37, "magnetic_order": "none"}, "notes_on_the_results": {"notes": ["The free electrons' plasma energy is 4.61 eV (4.6 across c and 4.7 along c). With the transitions between bands, the lowest plasmon lies at 12.48 eV, where the mean ε₁ rises through zero and ε₂, with the free electrons' part, is 0.69.", "The mean ε₂ of the transitions between bands is already over 1 at 0.3 eV, the lowest energy that is looked at, so no onset is given. A clear window, in which it stays under 1 just above the plasmon, is looked for only where the plasmon lies under 5 eV.", "The absorption of a small sphere of it in water has no strong, clear peak between 0.5 and 5 eV, but rises to 65 μm² per μm³ by 5 eV. The sphere's plasmon needs ε₁ near −3.5 and a small ε₂."]}, "run_times": {"this_property": ["r²SCAN single point with independent-particle optics (19 atoms, 200 k-points, 202 bands, k·p interpolation between the k-points): 6.1 min on 4 vCPUs (Intel Xeon)."]}}